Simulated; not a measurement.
{"material": "amorphous Si₉₅B₅ oxynitride with 5% N", "nominal_atomic_percent": {"B": 1.71, "N": 3.29, "O": 62.54, "Si": 32.46}, "how_its_cells_were_made": "The learned potential PET-MAD-S 1.6 cooled 6 melts of about 101 atoms (starting temperature 4300 to 4500 K) at 120 K/ps, with its pressure corrected to DFT's, to 45% of their starting temperature, and then to 300 K in a few ps. VASP, in r²SCAN+rVV10 without spin, then relaxed each glass's atoms and volume at 0 K. Springs kept the hot anions from pairing. So fast a quench leaves more disorder than a real glass has, and the composition may really crystallise or unmix.", "cell": "Number 5 of 6. One cell's values scatter about the glass's.", "atoms_in_the_cell": {"B": 2, "N": 4, "O": 63, "Si": 33}, "structure": {"method": "A learned potential's quench, last relaxed in r²SCAN+rVV10 by our DFT code.", "cubic_cell_side_angstrom": 11.367, "positions_angstrom": {"B": [[8.5, 0.27, 6.1], [3.75, 10.76, 2.03]], "N": [[1.05, 10.24, 10.85], [6.98, 8.91, 7.29], [3.38, 5.64, 4.62], [2.64, 8.55, 4.43]], "O": [[8.59, 1.14, 7.17], [2.38, 1.73, 6.79], [8.84, 1.36, 2.48], [3.09, 2.77, 4.45], [10.96, 4.99, 4.13], [5.4, 11.08, 7.84], [0.65, 3.14, 8.26], [6.31, 6.37, 2.99], [7.59, 2.58, 4.48], [1.61, 9.89, 8.13], [3.53, 10.38, 9.76], [3.8, 6.78, 2.28], [1.25, 7.44, 9.04], [3.39, 6.09, 9.61], [5.71, 6.9, 5.46], [7.84, 8.28, 4.32], [3.87, 10.83, 3.39], [3.37, 7.85, 7.61], [11.26, 5.56, 7.35], [0.79, 7.96, 6.5], [7.46, 3.51, 6.94], [9.8, 10.89, 0.92], [9.0, 1.68, 11.19], [10.14, 7.77, 8.29], [5.62, 0.47, 10.22], [5.41, 2.5, 0.23], [8.24, 5.03, 4.92], [1.31, 6.76, 3.25], [0.85, 10.38, 5.41], [4.83, 10.0, 5.72], [5.7, 6.9, 8.7], [9.69, 7.1, 5.83], [0.65, 1.47, 4.81], [9.02, 3.02, 8.97], [6.87, 3.2, 2.07], [4.47, 4.27, 2.68], [0.04, 0.74, 7.27], [9.34, 6.65, 3.21], [2.91, 9.78, 1.52], [11.16, 5.49, 1.54], [10.02, 3.33, 6.58], [5.85, 9.24, 9.77], [5.65, 5.21, 0.73], [0.26, 8.97, 1.35], [7.61, 3.93, 10.99], [4.23, 5.43, 7.16], [5.66, 4.3, 5.25], [10.84, 8.6, 4.22], [9.69, 0.01, 5.4], [7.3, 11.08, 5.79], [1.75, 0.93, 9.27], [10.07, 6.51, 10.67], [7.07, 0.35, 0.96], [9.93, 9.1, 10.5], [1.1, 5.41, 10.69], [2.26, 7.72, 0.05], [7.92, 7.64, 9.63], [1.18, 3.83, 5.84], [5.27, 8.65, 3.6], [4.43, 0.24, 1.22], [9.16, 3.92, 2.74], [10.29, 3.93, 11.02], [1.81, 4.27, 2.8]], "Si": [[10.72, 7.04, 7.03], [1.22, 1.64, 7.95], [10.84, 9.88, 0.2], [11.26, 0.31, 5.7], [8.96, 3.16, 10.55], [0.07, 4.0, 7.0], [0.95, 8.87, 4.91], [9.38, 5.13, 3.77], [5.1, 10.6, 9.34], [8.77, 2.71, 7.43], [2.87, 6.98, 3.65], [2.02, 6.64, 10.24], [1.74, 9.14, 0.64], [6.19, 10.2, 6.68], [8.67, 0.67, 1.02], [4.76, 5.59, 5.65], [8.11, 2.71, 2.95], [1.86, 8.33, 7.85], [7.2, 3.86, 5.4], [10.97, 5.35, 11.31], [4.14, 9.56, 4.36], [0.61, 5.34, 2.91], [3.19, 4.18, 3.66], [6.37, 7.57, 4.12], [9.41, 7.78, 4.37], [6.66, 8.23, 8.75], [5.06, 5.71, 2.16], [4.21, 6.57, 8.3], [1.98, 10.72, 9.52], [5.64, 0.9, 0.38], [1.85, 2.41, 5.41], [6.36, 3.74, 0.63], [9.49, 7.74, 9.78]]}}, "density": {"method": "The volume that VASP's r²SCAN+rVV10 gave after the learned potential's quench.", "known_error": "It was 4% from the measured density (root mean square) in 45 oxide glasses and dense films.", "g_per_cm3": 2.28}, "thermal_conductivity": {"method": "Calculated by the harmonic theory of Allen and Feldman, in r²SCAN+rVV10 without spin, by our plane-wave PAW DFT code. That relaxed the cell's atoms again at its volume, to 0.003 eV/Å, and found its force constants by perturbation theory, at 500 eV and Γ. They were interpolated to 4×4×4 wavevectors, with the long-ranged forces of the Born charges. A mode's diffusivity sums its couplings to the others by the heat flux, and we gave that sum's delta function a Gaussian's standard deviation of 1.5 meV, which is four spacings of the lower half of the modes. The modes have Bose–Einstein statistics, and the structure is frozen at every temperature. Anharmonicity, the long free paths of sound waves, any electrons' heat and a film's interfaces are left out.", "known_error": "It usually reads low, and it failed its check on films. For about 55 bulk oxide glasses at room temperature, it gave a median 0.8 of the measured value, and 0.65 to 1.1 for eight in ten. About a quarter of those were measured as diffusivities, which we multiplied by our own heat capacities. For 19 oxide and nitride films the median was 0.8 too, but that range was 0.5 to 1.6, and it predicted the changes between one laboratory's films no better than assuming none. In–Zn and In–Ga–Zn oxides read 0.45 to 0.75, and no oxide of Hf or Zr could be checked. Other temperatures are nearly unchecked, and the cold values can be much lower still, as Si₃N₄'s was at 100 K.", "at_300_k_w_per_m_k": 0.918, "along_x_y_and_z_at_300_k_w_per_m_k": [1.11, 0.845, 0.8], "by_temperature_w_per_m_k": {"100 K": 0.456, "150 K": 0.634, "200 K": 0.759, "250 K": 0.849, "300 K": 0.918, "400 K": 1.01, "500 K": 1.07, "600 K": 1.11}}, "dielectric_response": {"method": "Perturbation theory in r²SCAN+rVV10 by our DFT code, on a shifted 2×2×2 mesh, with the ions' part from the harmonic modes at Γ. One soft mode can dominate that part in a cell.", "known_error": "These weren't themselves checked against measurements. In 356 oxide cells both constants were a median 2% above those of a method in VASP, whose static constant erred by about 25% against measured oxides. That one was 1.6 to 1.8 times too high for five of nine films with much La or Zr, and only 0.4 to 0.6 of the four highest measured constants, those of Nb₂O₅, SrTa₂O₆, LaLuO₃ and a bismuth borate.", "electronic_dielectric_constant": 2.24, "static_dielectric_constant": 4.06, "mean_born_charges_e": {"B": 2.39, "N": -1.86, "O": -1.61, "Si": 3.15}}, "run_times": ["r²SCAN+rVV10 relaxation, perturbation theory with a field and Allen–Feldman sums in our DFT code (102 atoms): 464 s on 16 vCPUs (AMD EPYC)."]}